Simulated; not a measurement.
{"series": "A free film of a compound in the phase body-centred tetragonal (P4₂/mnm) with (100) faces, 6 layers of cations thick, at its crystal's own lattice, bare", "what_changes": "the compound", "about": "These values are gathered from the members' own records, and the series may have further members that aren't given here. A pair of members is compared in the methods that have both. The methods disagree on it if two put it in opposite orders, each by more than any stated margin, and it's otherwise too close to tell if one is within that margin. Signs are counted likewise. A percentage is null where the mean size is within the margin. Agreement between methods doesn't show that they're right.", "quantities": [{"quantity": "the mean surface energy of its two faces, in J/m²", "methods_and_checks": ["Single points, in VASP unless another code is named, on r²SCAN+rVV10 structures that the learned potential PET-MAD searched, at 0 K with static nuclei. One-shot HSE06 is HSE06's energy and levels on r²SCAN+rVV10's orbitals, without self-consistency. r²SCAN+rVV10's bare surface energies, as means over Wulff shapes, against 17 measured on oxides, nearly all by calorimetry on powders: 28% off on average (our mark is 25%), and 7 are too large in size; the changes between them are 79% off (mark 50%), and 37 of 49 go the right way. This missed our marks. The measurements disagree too: monoclinic ZrO2 has 3.45 J/m² by its heat of solution (Radha et al., 2009), and 1.93 by that of adsorbing water (Drazin and Castro, 2015). r²SCAN+rVV10's shifts of the outer atoms, against 18 from diffraction on TiO2, Al2O3, MgO and ZnO: 64% off on average (our mark is 40%), and 12 are too large in size; 16 of 18 have the right sign. This missed our marks. A search with twice the effort, from another seed, found a lower form, by over 0.02 J/m², in 0 of 40 bare films that keep their phase. The largest gain was 0.00 J/m², or 0% of their mean surface energy. The records give the forms so found, but a film with no such start may have missed as much."], "members": [{"member": "AlN", "r²SCAN+rVV10": 1.937, "r²SCAN": 1.76, "PBEsol": 1.695, "LDA": 1.781, "one-shot HSE06": 1.669, "HSE06": 1.665}, {"member": "GaN", "r²SCAN+rVV10": 1.49, "r²SCAN": 1.295, "PBEsol": 1.211, "LDA": 1.327, "one-shot HSE06": 1.201}, {"member": "ZnO", "r²SCAN+rVV10": 0.922, "r²SCAN": 0.769, "PBEsol": 0.674, "LDA": 0.779, "one-shot HSE06": 0.67}], "agreement": {"margin": 0.02, "all methods": {"on_each_member's_sign": {"agree": 3, "disagree": 0}, "on_each_pair's_order": {"agree": 3, "disagree": 0}}, "r²SCAN against r²SCAN+rVV10": {"on_each_member's_sign": {"agree": 3, "disagree": 0}, "on_each_pair's_order": {"agree": 3, "disagree": 0}, "mean_difference": -0.175, "mean_absolute_difference_as_percent_of_the_mean_size": 12.1, "mean_absolute_difference_in_changes_between_members_as_percent_of_their_mean_size": 4.1}, "PBEsol against r²SCAN+rVV10": {"on_each_member's_sign": {"agree": 3, "disagree": 0}, "on_each_pair's_order": {"agree": 3, "disagree": 0}, "mean_difference": -0.256, "mean_absolute_difference_as_percent_of_the_mean_size": 17.7, "mean_absolute_difference_in_changes_between_members_as_percent_of_their_mean_size": 3.6}, "LDA against r²SCAN+rVV10": {"on_each_member's_sign": {"agree": 3, "disagree": 0}, "on_each_pair's_order": {"agree": 3, "disagree": 0}, "mean_difference": -0.154, "mean_absolute_difference_as_percent_of_the_mean_size": 10.6, "mean_absolute_difference_in_changes_between_members_as_percent_of_their_mean_size": 2.0}, "one-shot HSE06 against r²SCAN+rVV10": {"on_each_member's_sign": {"agree": 3, "disagree": 0}, "on_each_pair's_order": {"agree": 3, "disagree": 0}, "mean_difference": -0.27, "mean_absolute_difference_as_percent_of_the_mean_size": 18.6, "mean_absolute_difference_in_changes_between_members_as_percent_of_their_mean_size": 3.6}}}, {"quantity": "the film's energy over the compound's usual crystal, in meV per cation", "methods_and_checks": ["Single points, in VASP unless another code is named, on r²SCAN+rVV10 structures that the learned potential PET-MAD searched, at 0 K with static nuclei. One-shot HSE06 is HSE06's energy and levels on r²SCAN+rVV10's orbitals, without self-consistency. r²SCAN+rVV10's bare surface energies, as means over Wulff shapes, against 17 measured on oxides, nearly all by calorimetry on powders: 28% off on average (our mark is 25%), and 7 are too large in size; the changes between them are 79% off (mark 50%), and 37 of 49 go the right way. This missed our marks. The measurements disagree too: monoclinic ZrO2 has 3.45 J/m² by its heat of solution (Radha et al., 2009), and 1.93 by that of adsorbing water (Drazin and Castro, 2015). r²SCAN+rVV10's shifts of the outer atoms, against 18 from diffraction on TiO2, Al2O3, MgO and ZnO: 64% off on average (our mark is 40%), and 12 are too large in size; 16 of 18 have the right sign. This missed our marks. A search with twice the effort, from another seed, found a lower form, by over 0.02 J/m², in 0 of 40 bare films that keep their phase. The largest gain was 0.00 J/m², or 0% of their mean surface energy. The records give the forms so found, but a film with no such start may have missed as much."], "members": [{"member": "AlN", "r²SCAN+rVV10": 400.7, "r²SCAN": 362.6, "PBEsol": 364.8, "LDA": 383.7, "one-shot HSE06": 350.3, "HSE06": 349.6}, {"member": "GaN", "r²SCAN+rVV10": 396.1, "r²SCAN": 347.7, "PBEsol": 333.7, "LDA": 365.7, "one-shot HSE06": 321.9}, {"member": "ZnO", "r²SCAN+rVV10": 248.2, "r²SCAN": 208.4, "PBEsol": 187.2, "LDA": 217.9, "one-shot HSE06": 175.3}], "agreement": {"margin": 3.0, "all methods": {"on_each_member's_sign": {"agree": 3, "disagree": 0}, "on_each_pair's_order": {"agree": 3, "disagree": 0}}, "r²SCAN against r²SCAN+rVV10": {"on_each_member's_sign": {"agree": 3, "disagree": 0}, "on_each_pair's_order": {"agree": 3, "disagree": 0}, "mean_difference": -42.1, "mean_absolute_difference_as_percent_of_the_mean_size": 12.1, "mean_absolute_difference_in_changes_between_members_as_percent_of_their_mean_size": 6.8}, "PBEsol against r²SCAN+rVV10": {"on_each_member's_sign": {"agree": 3, "disagree": 0}, "on_each_pair's_order": {"agree": 3, "disagree": 0}, "mean_difference": -53.1, "mean_absolute_difference_as_percent_of_the_mean_size": 15.2, "mean_absolute_difference_in_changes_between_members_as_percent_of_their_mean_size": 17.4}, "LDA against r²SCAN+rVV10": {"on_each_member's_sign": {"agree": 3, "disagree": 0}, "on_each_pair's_order": {"agree": 3, "disagree": 0}, "mean_difference": -25.9, "mean_absolute_difference_as_percent_of_the_mean_size": 7.4, "mean_absolute_difference_in_changes_between_members_as_percent_of_their_mean_size": 8.8}, "one-shot HSE06 against r²SCAN+rVV10": {"on_each_member's_sign": {"agree": 3, "disagree": 0}, "on_each_pair's_order": {"agree": 3, "disagree": 0}, "mean_difference": -65.8, "mean_absolute_difference_as_percent_of_the_mean_size": 18.9, "mean_absolute_difference_in_changes_between_members_as_percent_of_their_mean_size": 15.6}}}, {"quantity": "the film's gap, in eV", "methods_and_checks": ["Single points, in VASP unless another code is named, on r²SCAN+rVV10 structures that the learned potential PET-MAD searched, at 0 K with static nuclei. One-shot HSE06 is HSE06's energy and levels on r²SCAN+rVV10's orbitals, without self-consistency. The crystals' ionisation energies in HSE06, one-shot or self-consistent, against 9 from photoemission on oxides and GaN: 7% off on average (our mark is 10%), and 3 are too large in size; the changes between them are 71% off (mark 50%), and 24 of 27 go the right way. This missed our marks. A search with twice the effort, from another seed, found a lower form, by over 0.02 J/m², in 0 of 40 bare films that keep their phase. The largest gain was 0.00 J/m², or 0% of their mean surface energy. The records give the forms so found, but a film with no such start may have missed as much. One-shot gaps are wider than self-consistent ones by 10% in TiO2, 32% in CeO2, and within 5% of them in our other compounds that had both."], "members": [{"member": "AlN", "r²SCAN+rVV10": 3.74, "one-shot HSE06": 4.43, "HSE06": 4.44}, {"member": "GaN", "r²SCAN+rVV10": 2.24, "one-shot HSE06": 3.1}, {"member": "ZnO", "r²SCAN+rVV10": 1.21, "one-shot HSE06": 2.61}], "agreement": {"margin": 0.05, "all methods": {"on_each_member's_sign": {"agree": 3, "disagree": 0}, "on_each_pair's_order": {"agree": 3, "disagree": 0}}, "one-shot HSE06 against r²SCAN+rVV10": {"on_each_member's_sign": {"agree": 3, "disagree": 0}, "on_each_pair's_order": {"agree": 3, "disagree": 0}, "mean_difference": 0.983, "mean_absolute_difference_as_percent_of_the_mean_size": 41.0, "mean_absolute_difference_in_changes_between_members_as_percent_of_their_mean_size": 28.1}}}, {"quantity": "the crystal's ionisation energy through the film's faces, as their mean, in eV", "methods_and_checks": ["Single points, in VASP unless another code is named, on r²SCAN+rVV10 structures that the learned potential PET-MAD searched, at 0 K with static nuclei. One-shot HSE06 is HSE06's energy and levels on r²SCAN+rVV10's orbitals, without self-consistency. The crystals' ionisation energies in HSE06, one-shot or self-consistent, against 9 from photoemission on oxides and GaN: 7% off on average (our mark is 10%), and 3 are too large in size; the changes between them are 71% off (mark 50%), and 24 of 27 go the right way. This missed our marks. A search with twice the effort, from another seed, found a lower form, by over 0.02 J/m², in 0 of 40 bare films that keep their phase. The largest gain was 0.00 J/m², or 0% of their mean surface energy. The records give the forms so found, but a film with no such start may have missed as much. One-shot gaps are wider than self-consistent ones by 10% in TiO2, 32% in CeO2, and within 5% of them in our other compounds that had both."], "members": [{"member": "AlN", "r²SCAN+rVV10": 6.22, "one-shot HSE06": 6.79, "HSE06": 6.68}, {"member": "GaN", "r²SCAN+rVV10": 5.94, "one-shot HSE06": 6.48}, {"member": "ZnO", "r²SCAN+rVV10": 6.08, "one-shot HSE06": 7.17}], "agreement": {"margin": 0.05, "all methods": {"on_each_member's_sign": {"agree": 3, "disagree": 0}, "on_each_pair's_order": {"agree": 2, "disagree": 1}}, "one-shot HSE06 against r²SCAN+rVV10": {"on_each_member's_sign": {"agree": 3, "disagree": 0}, "on_each_pair's_order": {"agree": 2, "disagree": 1}, "mean_difference": 0.733, "mean_absolute_difference_as_percent_of_the_mean_size": 12.1, "mean_absolute_difference_in_changes_between_members_as_percent_of_their_mean_size": 196.4}}}, {"quantity": "the mean surface stress, in N/m", "methods_and_checks": ["Single points, in VASP unless another code is named, on r²SCAN+rVV10 structures that the learned potential PET-MAD searched, at 0 K with static nuclei. One-shot HSE06 is HSE06's energy and levels on r²SCAN+rVV10's orbitals, without self-consistency. It hasn't been checked against measurements. A search with twice the effort, from another seed, found a lower form, by over 0.02 J/m², in 0 of 40 bare films that keep their phase. The largest gain was 0.00 J/m², or 0% of their mean surface energy. The records give the forms so found, but a film with no such start may have missed as much."], "members": [{"member": "AlN", "r²SCAN+rVV10": -2.7}, {"member": "GaN", "r²SCAN+rVV10": -1.37}, {"member": "ZnO", "r²SCAN+rVV10": -1.16}]}]}